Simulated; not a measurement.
{"formula": "NiCO3", "space_group": "R-3c", "property": "the elastic constants, and the bulk, shear and Young's moduli", "method": {"name": "small strains, starting from the crystal as relaxed in BEEF-vdW", "program": "VASP 6.6.1", "run_in": "BEEF-vdW", "as_run": ["VASP strained the relaxed crystal, in BEEF-vdW."], "by_quantity": ["bulk modulus: BEEF-vdW, Hill's mean"], "in_general": "The cell is strained slightly along each independent direction, its atoms are relaxed, and the elastic constants are read from the stresses, in the ground state's own method and magnetic order. The moduli are Hill's means for a dense polycrystal at 0 K. They say how a perfect crystal gives at first, and nothing of when it yields or breaks. Our DFT code, VASP or ABINIT gives the forces and stresses, and our own scripts fit the constants to them. Outside our DFT code they also relax the atoms, and they correct VASP's stress for its cutoff."}, "notes": ["VASP strained the relaxed crystal, in BEEF-vdW."], "structure": {"cell": {"a": 4.666, "c": 15.032}, "sites": [["Ni", "6b", 0, 0, 0], ["C", "6a", 0, 0, 0.25], ["O", "18e", 0.2771, 0, 0.25]], "relaxed_in": "BEEF-vdW", "starting_structure": "a measured one from the Crystallography Open Database"}, "values": {"bulk_modulus_in_GPa": 113, "shear_modulus_in_GPa": 64, "Young's_modulus_in_GPa": 160}, "notes_on_the_results": {"notes": ["Elastic constants in GPa (atoms relaxed under strains of about 1%, x along a and y in the plane of a and b): C₁₁ = 250, C₁₂ = 82.2, C₁₃ = 63.5, C₃₃ = 142, C₄₄ = 52.9, C₁₄ = 14.6.", "A polycrystal, by Hill's mean: bulk modulus 113 GPa, shear modulus 63.5 GPa, Young's modulus 160 GPa, Poisson's ratio 0.26."]}, "run_times": {"this_calculation": ["The learned potential PET-OMat, finite-difference Hessian to precondition DFT's relaxation, 5 runs (10 atoms): 9 to 10 s each on 4 vCPUs (AMD EPYC), summing to 49 s.", "VASP, BEEF-vdW relaxation in a fixed cell for the elastic constants, 5 runs (10 atoms, 200 k-points, spin-polarised): from 3.4 min (2 steps) to 8.7 min (3 steps) on 16 vCPUs, summing to 32 min.", "Together these used 8.7 vCPU-hours."]}}